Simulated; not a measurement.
{"material": "amorphous In₂₀Ge₁₉Te₆₁", "family": "selector and phase-change alloys", "design": {"base": "Te", "second": "Ge", "second_percent": 19, "third": "In", "third_percent": 20, "fourth": null, "fourth_percent": 0}, "nominal_atomic_percent": {"Ge": 19.0, "In": 20.0, "Te": 61.0}, "method": "One cell of this glass, which learned potentials quenched from the melt and DFT then relaxed. One cell's values scatter about the glass's. The melts were cooled under a load, which was chosen to bring six trial glasses near their measured densities. So fast a quench leaves more disorder than a real glass has, and the composition may really crystallise or unmix. VASP then calculated the cells in r²SCAN+rVV10 at one k-point, without spin. A cell counts as relaxed if no force is over 0.15 eV/Å. A learned potential proposes how the ions follow a strain or a field, and directions in which it slides are pinned. That can leave one cell's modulus a fifth too high. The moduli are Voigt's averages, an upper bound. Neighbours are counted within 0.4 Å of the sum of their covalent radii but not across four-membered rings, and their means are over the atoms. The mean bond length averages each kind of bond's median. The formation energy is from the elements' crystals and molecules, whose runs had their own cutoff and k-meshes, with no correction. The electrons' responses are plain r²SCAN's. The spectrum is of independent electrons on a finer mesh, with the empty bands raised by HSE06's shift. Tauc's line is fitted where α is 100,000 to 400,000 per cm. The index is at 1550 nm, from that spectrum alone. The index leaves out the defects' absorption, below the Tauc gap or under 0.25 eV in r²SCAN. A nearly gapless cell's index can be a fifth from the others'.", "check_against_measurements": {"summary": "Against measurements on chalcogenide films and glasses, this method's mean error, and its root-mean-square error in a change, were: density 3% low and 4% (32 cases, and 1 with no value); Young's modulus 14% low and 20% (32 cases); index 7% high and 11% (18 cases); dielectric constant κ 4% high and 24% (8 cases, and 2 with no value); Tauc gap 22% low and 29% (27 cases). Over amorphous materials of all sorts, they were 1% high and 2% for 50 bond lengths, and 1% high and 13% for 53 coordination numbers. Between like materials the Tauc gap did no better than predicting no change. There were too few cases to judge dielectric constant κ. No formation energy or thermal conductivity was compared.", "properties": {"density": {"bar": "met", "least_change_taken_as_resolved": "10%"}, "Young's modulus": {"bar": "missed, with an error in a change of 20%, against a bar of 13% and 44% for predicting no change", "least_change_taken_as_resolved": "22%"}, "refractive index": {"bar": "missed, with an error in a change of 11%, against a bar of 3.5% and 22% for predicting no change", "least_change_taken_as_resolved": "13%"}, "mean bond length": {"bar": "missed, with an error in a change of 2.7% among films, against a bar of 2% and 22% for predicting no change", "least_change_taken_as_resolved": "4%"}, "mean coordination number": {"bar": "missed, with an error in a change of 13% (15% among films), against a bar of 10% and 69% for predicting no change", "least_change_taken_as_resolved": "17%"}}, "failed": {"Tauc gap, between like materials": "an error in a change of 29%, against a bar of 9% and 24% for predicting no change"}}, "atoms_in_the_cell": {"Ge": 19, "In": 20, "Te": 61}, "density_g_per_cm3": 5.594, "youngs_modulus_gpa": 26.917, "mean_coordination": 3.06, "mean_bond_length_angstrom": 2.794, "formation_energy_ev_per_atom": -0.14, "refractive_index": 4.069, "tauc_gap_ev": 0.488, "bulk_modulus_gpa": 20.684, "shear_modulus_gpa": 10.489, "hse06_gap_between_levels_at_gamma_ev": 0.726, "failures": ["It gave no response to a field. The electrons didn't reach self-consistency."], "structure_from_the_learned_potential": {"cubic_cell_side_angstrom": 14.959, "positions_angstrom": {"Ge": [[12.011, 12.818, 2.873], [6.062, 2.874, 6.209], [3.879, 1.976, 3.019], [2.656, 12.88, 7.607], [13.269, 7.205, 4.596], [13.441, 9.528, 3.819], [13.15, 0.945, 5.758], [5.578, 14.041, 4.981], [9.946, 14.919, 6.547], [0.429, 11.214, 11.227], [4.018, 9.218, 11.888], [1.252, 12.935, 2.839], [5.168, 8.28, 6.004], [4.231, 11.138, 3.993], [10.883, 7.298, 7.975], [13.869, 3.227, 12.414], [6.841, 0.109, 9.178], [7.054, 6.762, 6.653], [2.124, 1.363, 14.831]], "In": [[1.907, 2.471, 6.939], [8.574, 11.249, 7.406], [10.147, 4.293, 5.275], [11.374, 13.826, 14.04], [9.907, 3.335, 14.663], [0.891, 0.278, 10.453], [4.663, 13.763, 0.544], [13.296, 3.937, 8.543], [11.43, 6.109, 11.709], [8.559, 11.736, 0.303], [2.079, 8.681, 3.218], [3.894, 6.121, 14.302], [1.615, 4.907, 1.728], [2.777, 9.242, 8.806], [7.481, 5.375, 12.815], [0.285, 8.658, 14.501], [3.99, 5.74, 9.494], [7.642, 0.043, 12.922], [9.301, 7.666, 14.926], [9.805, 12.4, 10.867]], "Te": [[4.373, 5.104, 1.874], [4.904, 4.532, 12.249], [7.989, 5.229, 0.692], [9.652, 3.85, 11.822], [8.034, 1.269, 0.396], [10.711, 1.545, 4.547], [4.735, 1.578, 0.111], [2.396, 9.994, 0.733], [10.171, 8.218, 10.334], [1.633, 2.366, 12.386], [7.756, 8.201, 12.472], [9.113, 8.432, 6.291], [4.926, 8.511, 3.391], [14.243, 3.437, 5.9], [10.449, 4.677, 8.052], [6.097, 12.515, 2.628], [13.97, 5.686, 10.622], [13.916, 9.329, 12.154], [0.632, 10.996, 8.588], [8.715, 1.577, 8.153], [5.427, 9.489, 9.764], [13.38, 7.605, 7.177], [1.837, 13.734, 0.099], [1.964, 3.794, 9.371], [0.952, 2.266, 2.05], [13.396, 0.816, 14.335], [13.13, 1.742, 10.272], [4.631, 0.341, 7.785], [6.736, 5.52, 8.915], [6.616, 1.385, 3.991], [6.021, 1.457, 11.216], [9.908, 14.034, 1.609], [14.075, 13.375, 11.616], [0.676, 10.497, 4.847], [8.633, 13.091, 5.29], [2.812, 11.551, 12.312], [10.6, 11.148, 13.277], [7.178, 12.464, 9.668], [13.669, 12.014, 0.959], [12.269, 2.712, 1.055], [6.402, 12.503, 13.529], [3.523, 13.639, 10.082], [13.934, 14.592, 3.461], [0.781, 14.888, 7.577], [12.95, 9.308, 1.203], [2.996, 7.188, 6.952], [0.768, 6.293, 4.039], [2.207, 7.504, 11.053], [11.86, 6.693, 14.387], [11.425, 5.897, 3.36], [12.173, 13.978, 7.555], [0.985, 5.933, 14.166], [2.895, 14.642, 4.312], [7.378, 4.957, 4.746], [5.253, 8.688, 14.186], [11.514, 10.958, 4.679], [5.495, 10.868, 6.437], [11.196, 11.4, 8.659], [3.609, 3.794, 5.229], [10.17, 0.074, 11.691], [8.536, 9.481, 1.882]]}}, "structure_relaxed_by_dft": {"cubic_cell_side_angstrom": 15.04, "positions_angstrom": {"Ge": [[11.982, 13.014, 3.14], [6.161, 2.732, 6.145], [3.957, 1.877, 3.14], [2.568, 12.966, 7.524], [13.374, 7.112, 4.517], [13.475, 9.499, 3.958], [13.206, 0.866, 5.99], [5.61, 14.182, 5.025], [9.987, 14.886, 6.534], [0.562, 11.282, 11.36], [4.154, 9.192, 11.913], [1.218, 12.388, 2.616], [5.261, 8.481, 6.512], [4.162, 11.27, 4.075], [11.047, 7.515, 8.027], [13.894, 3.315, 12.395], [6.832, 0.041, 9.188], [6.939, 6.576, 6.631], [2.099, 1.331, 14.879]], "In": [[1.851, 2.582, 6.968], [8.265, 11.175, 7.302], [10.25, 4.229, 5.34], [11.344, 14.119, 13.957], [10.066, 3.564, 14.702], [0.895, 0.329, 10.45], [4.684, 13.912, 0.577], [13.254, 4.035, 8.489], [11.5, 6.277, 11.72], [8.666, 11.912, 0.329], [2.237, 8.565, 3.399], [3.929, 6.169, 14.419], [1.652, 4.761, 1.725], [2.808, 9.196, 8.815], [7.53, 5.529, 12.818], [0.328, 8.736, 14.753], [4.082, 5.743, 9.497], [7.667, 0.134, 12.894], [9.444, 7.851, 14.981], [9.783, 12.391, 10.871]], "Te": [[4.372, 5.219, 1.936], [4.959, 4.57, 12.362], [8.107, 5.388, 0.641], [9.746, 3.967, 11.875], [8.205, 1.386, 0.287], [10.836, 1.502, 4.627], [4.686, 1.649, 0.123], [2.314, 10.216, 1.034], [10.017, 8.346, 10.52], [1.602, 2.419, 12.431], [7.97, 8.352, 12.524], [8.979, 8.38, 6.358], [5.035, 8.642, 3.793], [14.256, 3.391, 5.876], [10.482, 4.824, 8.082], [6.069, 12.615, 2.664], [14.02, 5.732, 10.603], [14.108, 9.422, 12.36], [0.668, 11.025, 8.724], [8.658, 1.515, 8.022], [5.578, 9.218, 9.719], [13.637, 7.277, 7.044], [1.941, 13.746, 14.898], [1.935, 3.867, 9.431], [0.937, 2.116, 2.075], [13.421, 0.929, 14.384], [13.198, 1.795, 10.247], [4.663, 0.348, 7.724], [6.799, 5.231, 8.896], [6.693, 1.421, 3.823], [5.979, 1.474, 11.177], [9.937, 14.322, 1.496], [14.252, 13.458, 11.677], [0.7, 10.511, 4.845], [8.763, 13.05, 5.209], [2.987, 11.538, 12.357], [10.739, 11.364, 13.365], [7.106, 12.448, 9.735], [13.718, 12.188, 1.198], [12.379, 2.89, 1.059], [6.502, 12.683, 13.667], [3.496, 13.807, 9.983], [14.1, 14.436, 3.928], [0.712, 0.032, 7.579], [13.045, 9.489, 1.335], [3.023, 7.086, 6.998], [0.792, 6.192, 4.02], [2.302, 7.52, 11.131], [12.008, 6.872, 14.402], [11.423, 5.885, 3.345], [12.145, 13.987, 7.765], [1.007, 5.996, 14.304], [2.977, 14.602, 4.344], [7.507, 4.714, 4.727], [5.178, 8.699, 14.28], [11.513, 10.941, 4.775], [5.216, 11.556, 6.515], [11.064, 11.399, 8.569], [3.674, 3.806, 5.285], [10.149, 0.082, 11.529], [8.739, 9.654, 1.901]]}}, "run_times": ["melt and quench on a learned NEP in LAMMPS, and an anneal on PET-MAD-S 1.6, 6 runs (100 atoms): 1,054 to 1,424 s each on 4 vCPUs (AMD EPYC).", "r²SCAN+rVV10 relaxation in VASP, 6 runs (100 atoms): 400 to 1,157 s each on 16 vCPUs (AMD EPYC, Intel Xeon).", "r²SCAN response to a field in VASP, 3 runs (100 atoms): 2,599 to 8,331 s each on 16 vCPUs (AMD EPYC).", "r²SCAN+rVV10 force constants in VASP, 3 runs (100 atoms): 586 to 1,997 s each on 16 vCPUs (AMD EPYC, Intel Xeon).", "r²SCAN+rVV10 elastic constants in VASP, 6 runs (100 atoms): 774 to 1,671 s each on 16 vCPUs (AMD EPYC, Intel Xeon).", "HSE06 levels in VASP, 4 runs (100 atoms): 136 to 308 s each on 16 vCPUs (AMD EPYC).", "r²SCAN optical spectrum in VASP, 4 runs (100 atoms): 415 to 808 s each on 16 vCPUs (AMD EPYC).", "r²SCAN response to a field in VASP, with no result: 8,748 s on 16 vCPUs (AMD EPYC)."]}